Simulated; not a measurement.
{"formula": "Y2TiO5", "space_group": "Pnma", "property": "point defect", "of": {"defect": "Zr on Y's site", "site": ["Y", "4c", 0.1363, 0.25, 0.5563]}, "method": {"name": "HSE06 supercell at one k-point, with the atoms held where r²SCAN left them after a search in PBEsol, and corrected for its size", "program": "VASP 6.6.1, with our DFT code for the band gap and the permittivities, and pydefect 0.10.1 for the correction", "known_error": "Twenty donors' levels were 0.13 eV from measured ones on average, but the eight deeper than 0.1 eV were 0.3 off and the worst 1.2."}, "notes": ["Charges from +1 to −1 were calculated, in a supercell of 96 atoms whose images lie 10.3 Å apart. There, at one mean-value k-point, away from Γ, VASP relaxed nine defect structures with PBEsol, and then, with r²SCAN, the best at each charge that the defect held. A relaxation stops, often at its first step in the second functional, once it is predicted to gain under 4 meV more in the first or 8 meV in the second, and that gain is counted. One that runs out of steps may have up to 50 meV left. The size correction (after Kumagai and Oba) uses a static permittivity of 12.9 to 17.0 by axis. Of two sites it is on the one that is lowest at a charge of +1, by 0.14 eV in PBEsol. Its other charges were started only there, and on another site its levels may differ.", "Only the nearest neighbours are listed, so longer bonds may be left out.", "In such a compound of Ti, HSE06's gap may be too wide as well as too narrow, and the levels' depths err with it.", "The remaining notes are on the crystal's structure and ground state.", "In a wide-gap oxide of Ti, V, Nb, Ta, Mo or W, the gap in r²SCAN is typically 0 to 15% below the measured edge of absorption, by our tests."], "caution": "Some of these results are doubtful; see the notes after them.", "values": {"host_band_gap_eV": 5.19, "stable_charges": [1, 0], "further_charges_may_be_stable": true, "transition_levels": [{"charges": "+1/0", "above_valence_band_eV": 4.38, "below_conduction_band_eV": 0.81}]}, "structure": {"cell": {"a": 10.34, "b": 3.687, "c": 11.242}, "sites": [["Y", "4c", 0.1158, 0.25, 0.2232], ["Y", "4c", 0.1363, 0.25, 0.5563], ["Ti", "4c", 0.1735, 0.25, 0.8809], ["O", "4c", 0.0063, 0.25, 0.846], ["O", "4c", 0.2248, 0.25, 0.0429], ["O", "4c", 0.256, 0.25, 0.7299], ["O", "4c", 0.2653, 0.25, 0.3836], ["O", "4c", 0.4944, 0.25, 0.1052]], "relaxed_in": "r²SCAN", "starting_structure": "a calculated one from the Materials Project"}, "ground_state": {"method": "r²SCAN", "program": "our DFT code", "energy_above_hull_meV_per_atom": 0, "magnetic_order": "none"}, "notes_on_the_results": {"notes": ["VASP then ran HSE06 on two of the defect's structures and on the perfect cell, with the atoms held. Those are the states that were stable in r²SCAN or might become so, and the hybrid hasn't tested any other charge. The valence-band top is the perfect cell's highest level, moved by r²SCAN's step from its k-point to the true top, and the gap of 5.2 eV is HSE06's by our DFT code.", "As the Fermi level rises through the gap, the defect's charge goes from +1 to 0. (+1/0) lies 4.38 eV above the valence-band top and 0.81 eV below the conduction-band bottom. No negative state was found to be stable in the gap (but no starting structure put a second electron into the first one's distortion).", "Counting from the valence-band top, the study from r²SCAN's energies, in the same gap, has (+1/0) at 4.24 eV. That study's energy at a charge of 0 isn't plain r²SCAN's, whose self-interaction tends to spread a carrier. The trapped electron's energy is taken from its orbital, as calculated in the same structure without that carrier.", "At a charge of +1, it has 7 O at 2.17 to 2.24 Å, where Y had 7 O at 2.31 to 2.36 Å. At a charge of 0, with one unpaired electron and 91% of the atoms' spin on one Ti, it has 7 O at 2.16 to 2.25 Å, where Y had 7 O at 2.31 to 2.36 Å.", "At a charge of 0, HSE06 leaves a force of 0.7 eV/Å, net of any in the perfect cell, on an atom, so that state might gain up to some tenths of an eV by relaxing. With self-interaction taken out, the study in r²SCAN traps an electron 0.94 eV from the conduction-band bottom, at a charge of 0. Methods can differ by half an eV or more on such a carrier, even on one structure.", "Where Zr has a partly filled d or f shell, its levels are less sure, since its structures and spins are r²SCAN's, and a hybrid too can misplace such a shell. At a charge of −1 the extra electrons spread widely from each of the search's usual starting structures that settled in PBEsol, whose conduction band lies too low. So four distorted starting structures were relaxed again at a k-point where that band lies 0.20 eV higher. None gave a settled structure with those electrons localised in the gap. A DX centre isn't ruled out."]}, "run_times": {"this_property": ["Our DFT code, r²SCAN single point (32 atoms, 24 k-points): 18 s on 4 vCPUs (AMD EPYC).", "Our DFT code, HSE06 single point with band energies (32 atoms, 12 k-points, bands at 3 k-points): 1.8 min on 16 vCPUs (AMD EPYC).", "Our DFT code, r²SCAN single point with band energies (32 atoms, 48 k-points, bands at 4 k-points): 40 s on 4 vCPUs (AMD EPYC).", "Our DFT code, r²SCAN DFPT Γ-point phonons, permittivity and Born charges with their ground state (32 atoms, 24 k-points, further k-points of its own for the field's response): 83 s on 16 vCPUs (AMD EPYC).", "pydefect, finite-size charge corrections, 16 runs: 2 to 5 s each on 4 vCPUs, summing to 47 s.", "Its runs, timed or not, include those on the perfect crystal, and the semilocal search for the defect's structures."]}}